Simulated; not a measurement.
{"defect": "a vacancy of N", "passivant": "O", "place": "1.5 Å into the GaN from interface 1, the Ga face, (0001), of GaN under Al₂SiO₅", "stack": "Al₂SiO₅ on GaN(0001)", "series": ["the passivants of one N vacancy (at N122, a vacancy of N) in a stack of Al₂SiO₅ on GaN(0001), by the passivant"], "model": "The clean cell has 275 atoms and is 11.5 × 11.5 Å in the plane. It repeats 13 Å of GaN and 11 Å of amorphous Al₂SiO₅, with no vacuum. The cell is a periodic stack of 13 Å of GaN(0001), at its own r²SCAN lattice in the plane, and 11 Å of amorphous Al₂SiO₅, of about 2.8 g/cm³. The channel's two faces have 14 Ga–O, 7 N–Al, 5 N–Si, 3 N–H and 1 Ga–H bonds. The film has just enough oxygen to close every shell. The learned potentials NEP89 and PET-MAD melted the film and cooled it over about 110 ps, with restraints that kept the faces' chosen bonds, the layers and a small dipole, and kept it from crystallising. It was chosen from several such quenches for a clean gap and a weak field in the channel, in r²SCAN. r²SCAN made and undid 12 defects in it, to let it settle, and relaxed its atoms and its period. A real interface has many local structures, and this is only one model.", "method": "Plane-wave PAW DFT in our DFT code, with waves that fade out about a cutoff of 510 eV and end at 561, the one k-point (¼, ¼, ¼) and 0.01 eV of Gaussian smearing. The meta-GGA r²SCAN and the screened hybrid HSE06 each relaxed all the atoms, at a fixed lattice. The learned potential PET-MAD, which knows no charge, relaxed 86 starts of the bare defect and 52 with the passivant, and proposed their forms. Rough neutral single points, and then the relaxed states' orbitals, suggested which charges could be stable with the Fermi level between about -0.8 and 4.8 eV on HSE06's scale below. No charge past ±4 was tried, nor past ±2 in a cell that differs from the clean one only by an O atom or an added H. r²SCAN relaxed the likeliest forms, and any that were built by rule, with the charge +3, +2, +1, 0, −1, −2, −3 or −4 when bare and +1 or 0 with the passivant. In each charge that the bare defect or the passivated one held, it also relaxed any new form among the lowest two that another learned potential found from those forms and 32 or more distortions. For the bare and the passivated defect that search had two rounds, whose starts and forms are counted together, repeats included. The second had more and other distortions, and handed up to twice as many forms to r²SCAN. In the end, in the model of the images, one Gaussian and its dipole were replaced, unless that gave a lower energy, by three Gaussian charges of either sign, at the defect's centre and 4 Å above and below it, which add up to its own and are fitted to the far atoms' potential. The forms were then ranked again. HSE06 relaxed the lowest of them, and further starts. Each charge's lowest state was then solved again with a free spin and a search for lower electronic states. A charge counts only if it stays at the defect, and its periodic images are removed by this study's own solution of Komsa and Pasquarello's model for layered dielectrics. The single points are only of the charges that HSE06 holds. So small a cell can't show a shallow level. A layer's band edges are calculated apart, in the same functional on a k-mesh, and lined up by the potential at its inner atoms. They are the bulk material's, and lack a thin layer's confinement, though a monolayer's are those of the lone sheet. A crystal's have r²SCAN's shift from spin–orbit coupling, which nothing else has, and a glass's lie in the tails of its bands. No energy has vibrations or temperature.", "known_errors": "Against 10 measured activation energies of H₂'s reaction with dangling bonds and of the H's loss, with zero-point terms, HSE06 was 0.35 eV off on average (16% of their size). That missed our marks, but beat predicting no change between like cases. The others' mean misses were: HISS 0.36 eV (17%), r²SCAN 0.39 eV (18%). At the Si and Ge of a channel, its barriers counted from H₂ in the gas were on average 0.33 eV too low (21%), and its energies to free an H atom 0.48 eV too high (18%). Some of the measured barriers count from H₂ dissolved in the oxide, which could move that first error by 0.1 eV (6%) either way. Those are all in Si, SiGe, SiC or SiO₂, and no other material's, passivant's or step's energy was checked. r²SCAN's anharmonic X–H stretches were on average 2.6% from 12 measured ones, some of them on free surfaces. That failed our check, as it did no better between like cases than predicting no change. Against 10 measured levels of dangling bonds at Si and SiC under SiO₂, HSE06 was 0.58 eV off on average (28% of the gap). That failed our check, as it did no better between like cases than predicting no change. On Si its +1/0 levels were on average 0.31 eV too low (28%), and its 0/−1 levels 0.13 eV too high (12%). On SiC those of a C adatom over a second-layer C, which may not be the measured centre, were 2.01 eV too high (62%). On the hollow site, which was tried afterwards, its +1/0 level was 0.43 eV too low (13%), and its 0/−1 level 0.92 eV too high (28%). Against 46 measured levels of main-group defects in bulk crystals, placed in the middle of such stacks' channels, HSE06 gave a value for 43, and was 0.13 eV off on average (7% of the gap). That missed our marks, but beat predicting no change between like cases. Against 24 measured levels of transition metals placed likewise, HSE06 was 0.18 eV off on average (13% of the gap). That passed our check. Against 9 measured levels in insulators, which are less surely assigned, HSE06 gave a value for 7, and was 0.54 eV off on average (8% of the insulator's calculated gap), mostly too low. That missed our marks, but beat predicting no change between like cases. Against 36 measured valence offsets at insulators, HSE06 was 0.73 eV off on average (36% of their size), mostly too low. That missed our marks, but beat predicting no change between like cases. HSE06's isotropic hyperfine couplings were a median of 22% from 9 measured ones. That missed our marks, but beat predicting no change between like cases. A 4×4 k-mesh moved r²SCAN's formation energies of seven defects by up to 0.03 eV (about 1%) in a stack on Si that is 12 Å wide, and a Si vacancy's by 0.18 eV (about 5%) in one of 11 Å. The search for forms had one round unless the method says two, and it can miss a lower one, above all in a glass. After one round, a harder search put some charge over 0.1 eV lower in r²SCAN in 18 of 70 random defects, by 0.55 eV on average (19% of those formation energies) and up to 1.3. After two, a third round did so in 8 of 50 others, by 0.47 eV on average (23% of those formation energies) and up to 1.0. A state with fewer than two unpaired electrons had our DFT code's light search for lower electronic states, and its standard one lowered none of 180 such states. In 139 defects, VASP's r²SCAN levels on the same structures differed by 0.02 eV on average (0.8% of the first layer's HSE06 gap). In 73 cases drawn at random, a wider search from another seed found a passivated form over 0.1 eV lower in r²SCAN for 21, by up to 3.44 eV (74% of its binding energy). In 69 cases, VASP's r²SCAN binding energy on the same structures differed by 0.03 eV on average (0.5%).", "notes": ["At a level outside the gap of GaN, one of the two charges would in time give its carrier to those bands. It stays at the defect here, since this thin cell's gap is wider or its own atoms hold it.", "Bare: In HSE06's charge +3, +2 and +1 a neighbouring O has moved into the vacant site and left its own, which makes another defect. So a level between such a charge and another joins two different defects.", "Bare: In HSE06 these atoms have left their sites in the clean stack, by up to 2.6 Å: in charge +3, O217; in charge +2, O158 and O217. The energies and levels of such a charge include that rearrangement.", "Bare: In HSE06's charge +2 the stack has rebonded well beyond the defect, and an atom over 5 Å away has moved by over 1 Å. Its energy and levels include that rearrangement.", "Bare: In a separate study, in a cell of twice the area, charge −2 didn't stay at the defect or gave no result, so it may be bound only by the small cell."], "conventions": "Edges, levels and orbitals count from each functional's own valence edge of GaN, where that layer comes nearest to the bare defect. A built-in field makes that edge vary with depth, which moves any energy that changes the charge. A binding energy is what it takes to remove the passivant, and a reaction energy is negative where passivation gives energy off. An energy at an edge or at mid-gap has the Fermi level there in GaN, and each defect in its lowest held charge. Atoms keep their numbers in the clean stack, added ones follow those, and z runs across the layers. Each near atom is at its periodic image nearest the defect, so a bond may cross the cell's edge. An IAO charge is an atom's charge in our DFT code's intrinsic atomic orbitals.", "band_edges_eV": {"HSE06": {"GaN": {"valence": 0.0, "conduction": 3.21}, "amorphous Al₂SiO₅": {"valence": -0.78, "conduction": 4.93}}, "HISS": {"GaN": {"valence": 0.0, "conduction": 4.06}, "amorphous Al₂SiO₅": {"valence": -1.03, "conduction": 5.73}}, "TASK": {"GaN": {"valence": 0.0, "conduction": 3.11}, "amorphous Al₂SiO₅": {"valence": -0.62, "conduction": 5.9}}, "r²SCAN": {"GaN": {"valence": 0.0, "conduction": 2.36}, "amorphous Al₂SiO₅": {"valence": -0.51, "conduction": 4.11}}, "G₀W₀ from HSE06, in the bulk crystal, on HSE06's scale, with no like correction to the defect's levels": {"known_error": "G₀W₀'s edges aren't shown to be better than the hybrids'. It has no vertex terms or vibrations, its gap of Si is 1.41 eV, or 26% over the 1.12 measured at room temperature, and a start from r²SCAN made seven crystals' gaps 6 to 15% narrower.", "GaN": {"valence": -0.8, "conduction": 3.11}}}, "binding_energy_eV": {"against a free O atom": {"with both in charge +1": {"HSE06": 7.31, "HISS": 7.59, "r²SCAN": 7.64}, "with both in charge 0": {"HSE06": 6.99, "HISS": 7.26}, "with both in charge −1": {"HSE06": 6.29, "HISS": 6.53}, "at the valence edge": {"r²SCAN": 4.6}, "at mid-gap": {"HSE06": 6.28, "HISS": 6.45, "r²SCAN": 6.96}, "at the conduction edge": {"HSE06": 7.03, "HISS": 6.66, "r²SCAN": 7.64}}}, "reaction_energy_at_mid-gap_eV": {"exchanging atoms with O₂ molecules": {"HISS": -3.92, "r²SCAN": -4.13}}, "effect on the gap of GaN": {"bare, it has a deep level in the gap; with the passivant, it has the charge +1 across the gap, as a fixed charge or an ionised donor": ["HSE06", "HISS", "TASK", "r²SCAN"]}, "lowest_held_charges_as_the_Fermi_level_rises_through_that_gap": {"bare": {"HSE06": ["+3", "+1", "−1"], "HISS": ["+3", "+1", "−1"], "TASK": ["+3", "+1", "−1"], "r²SCAN": ["+3", "+1"]}, "passivated": {"HSE06": ["+1"], "HISS": ["+1"], "TASK": ["+1"], "r²SCAN": ["+1"]}}, "charge_transition_levels_eV": {"bare": {"+3/+2, which are never the lowest together in HSE06": {"HSE06": 2.47, "HISS": 2.93, "TASK": 1.97, "r²SCAN": 1.81}, "+3/+1": {"HSE06": 2.12, "HISS": 2.6, "TASK": 1.85, "r²SCAN": 1.52}, "+2/+1, which are never the lowest together in HSE06": {"HSE06": 1.77, "HISS": 2.27, "TASK": 1.73, "r²SCAN": 1.24}, "+1/0, which are never the lowest together in HSE06": {"HSE06": 3.39, "HISS": 3.92, "TASK": 2.81, "r²SCAN": 2.69}, "+1/−1": {"HSE06": 3.07, "HISS": 3.59, "TASK": 2.55, "r²SCAN": 2.44}, "0/−1, which are never the lowest together in HSE06": {"HSE06": 2.76, "HISS": 3.26, "TASK": 2.28, "r²SCAN": 2.19}, "−1/−2": {"HSE06": 4.36, "HISS": 5.05, "TASK": 4.16}, "−2/−3": {"HSE06": 4.41, "HISS": 4.82, "TASK": 3.96}}, "passivated": {"+1/0, which are never the lowest together in HSE06": {"HSE06": 3.7, "HISS": 4.25, "TASK": 3.39}, "+1/−1": {"HSE06": 3.58, "HISS": 4.12, "TASK": 3.27}, "0/−1, which are never the lowest together in HSE06": {"HSE06": 3.47, "HISS": 3.99, "TASK": 3.14}}}, "agreement_of_the_functionals": {"spread_of_the_binding_energy_at_mid-gap": "0.68 eV, or 11% of HSE06's binding energy", "all_give_the_reaction_with_the_elements_one_sign": true}, "bare_at_mid-gap_in_HSE06": [{"charge": "+3", "net_spin_moment_mu_B": 0, "atoms": [{"atom": "Ga140", "bonds_angstrom": {"N126": 1.872, "O155": 1.89, "N127": 1.904, "O152": 1.98}, "bond_angles_degrees": [100.4, 106.8, 109.3, 110.7, 112.8, 116.0], "iao_charge": 0.98, "iao_charge_in_the_clean_stack": 0.93}, {"atom": "Ga137", "bonds_angstrom": {"O217": 1.875, "N123": 1.884, "N121": 1.888, "O152": 1.976}, "bond_angles_degrees": [99.6, 103.9, 107.6, 111.2, 112.3, 119.8], "iao_charge": 0.98, "iao_charge_in_the_clean_stack": 0.92}, {"atom": "Ga107", "bonds_angstrom": {"N98": 1.897, "N95": 1.904, "N92": 1.91, "O152": 2.09}, "bond_angles_degrees": [103.9, 104.5, 105.0, 113.5, 113.9, 114.6], "iao_charge": 0.9, "iao_charge_in_the_clean_stack": 0.85}, {"atom": "Ga143", "bonds_angstrom": {"O158": 1.852, "N129": 1.919, "N125": 1.936, "O152": 2.077}, "bond_angles_degrees": [94.5, 104.9, 105.8, 111.0, 115.4, 121.8], "iao_charge": 1.02, "iao_charge_in_the_clean_stack": 0.95}, {"atom": "O152", "bonds_angstrom": {"Ga137": 1.976, "Ga140": 1.98, "Ga143": 2.077, "Ga107": 2.09}, "bond_angles_degrees": [103.5, 105.5, 109.7, 110.4, 112.6, 115.0], "iao_charge": -0.7, "iao_charge_in_the_clean_stack": -0.84}, {"atom": "Al189", "bonds_angstrom": {"O155": 1.759, "O217": 1.767, "O267": 1.796, "O156": 1.883}, "bond_angles_degrees": [82.1, 95.1, 99.1, 112.6, 115.9, 130.7], "iao_charge": 1.39, "iao_charge_in_the_clean_stack": 1.34}, {"atom": "Al195", "bonds_angstrom": {"O163": 1.794, "O151": 1.797, "O182": 1.824, "O217": 1.825}, "bond_angles_degrees": [89.7, 98.2, 99.4, 102.2, 128.7, 145.0], "iao_charge": 1.39, "iao_charge_in_the_clean_stack": 1.35}, {"atom": "O154", "bonds_angstrom": {"Si238": 1.575, "Ga139": 1.823}, "bond_angles_degrees": [144.5], "iao_charge": -0.86, "iao_charge_in_the_clean_stack": -0.85}], "distances_across_the_defect_angstrom": {"Ga137–Ga107": 3.19, "Ga140–Ga107": 3.24, "Ga137–Ga143": 3.31, "Ga140–Ga143": 3.33, "Ga140–Ga137": 3.34, "Ga107–Ga143": 3.47}, "new_bonds_angstrom": {"Ga107–O152": 2.09, "Ga137–O217": 1.88, "Ga140–O152": 1.98, "Ga143–O152": 2.08, "Al176–O226": 2.03, "O182–Si258": 1.73, "Al195–O217": 1.82, "O198–Al246": 2.06, "O219–Al232": 1.94, "O266–Al271": 1.99}, "broken_bonds_angstrom": {"O152–Al189": 3.29, "O152–Al195": 4.3, "O154–Al235": 2.61, "Al178–O219": 2.97, "O183–Al234": 2.62, "Al184–O251": 2.62, "O217–Si258": 3.21, "O240–Al271": 3.33}, "largest_move_of_a_host_atom_angstrom": {"within 5 Å": 3.0, "beyond": 1.0}, "included_correction_for_periodic_images_eV": 1.25}], "passivated_in_HSE06": [{"charge": "+1", "net_spin_moment_mu_B": 0, "atoms": [{"atom": "O276", "bonds_angstrom": {"Ga140": 1.986, "Ga137": 2.0, "Ga107": 2.068, "Ga143": 2.113}, "bond_angles_degrees": [105.1, 107.1, 109.1, 111.2, 111.5, 112.7], "iao_charge": -0.71}], "new_bonds_angstrom": {"Ga107–O276": 2.07, "Ga137–O276": 2.0, "Ga140–O276": 1.99, "Ga143–O276": 2.11}, "largest_move_of_a_host_atom_angstrom": {"within 5 Å": 0.12, "beyond": 0.04}, "included_correction_for_periodic_images_eV": 0.12, "near_atoms_angstrom": {"O276": [-0.07, -0.31, 0.19], "Ga107": [-0.07, -0.32, -1.88], "Ga137": [-1.48, 1.01, 0.71], "Ga140": [1.75, 0.24, 0.77], "Ga143": [-0.5, -2.23, 0.97], "N127": [2.09, 2.01, 0.12], "N123": [-0.96, 2.76, 0.17], "N92": [-1.41, 0.96, -2.39], "N95": [1.67, 0.22, -2.45], "O152": [-1.45, 0.79, 2.54], "N126": [2.98, -1.03, 0.08], "O155": [1.74, 0.57, 2.61], "N98": [-0.52, -2.1, -2.38], "N121": [-3.2, 0.44, 0.16], "N125": [-2.29, -2.53, 0.3], "Ga108": [-0.96, 2.77, -1.8], "Ga112": [2.11, 2.01, -1.83]}}, {"charge": "0", "net_spin_moment_mu_B": 1, "atoms": [{"atom": "O276", "bonds_angstrom": {"Ga137": 1.906, "Ga140": 1.907, "Ga107": 1.917}, "bond_angles_degrees": [114.1, 114.9, 118.9], "iao_charge": -0.73}, {"atom": "Ga143", "bonds_angstrom": {"O158": 1.898, "N129": 1.98, "N125": 2.083}, "bond_angles_degrees": [94.2, 104.9, 127.6], "iao_charge": 0.7, "iao_charge_in_the_clean_stack": 0.95}], "new_bonds_angstrom": {"Ga107–O276": 1.92, "Ga137–O276": 1.91, "Ga140–O276": 1.91}, "largest_move_of_a_host_atom_angstrom": {"within 5 Å": 0.65, "beyond": 0.15}, "hirshfeld_spins": {"Ga143": 0.38, "O158": 0.09, "N125": 0.09, "O276": 0.08}, "hyperfine_couplings_MHz": [{"atom": "Ga143", "isotope": "Ga-69", "isotropic": 3507.7, "principal_values": [3437.3, 3443.2, 3642.6]}, {"atom": "O276", "isotope": "O-17", "isotropic": -169.9, "principal_values": [-189.2, -160.3, -160.1]}, {"atom": "O158", "isotope": "O-17", "isotropic": -65.7, "principal_values": [-96.2, -51.0, -50.1]}, {"atom": "N125", "isotope": "N-14", "isotropic": 65.8, "principal_values": [62.1, 62.3, 72.9]}], "localised_orbitals": [{"eV": 2.69, "spin": "up", "filling": 1.0, "share_on_the_near_atoms": 0.69, "largest_shares": {"Ga143": 0.37, "O276": 0.1, "O158": 0.1, "N125": 0.09}}], "included_correction_for_periodic_images_eV": 0.0}, {"charge": "−1", "net_spin_moment_mu_B": 0, "atoms": [{"atom": "O276", "bonds_angstrom": {"Ga107": 1.837, "Ga137": 1.847, "Ga140": 1.947}, "bond_angles_degrees": [116.6, 118.8, 124.6], "iao_charge": -0.77}, {"atom": "N125", "bonds_angstrom": {"Ga139": 1.905, "Ga136": 1.914, "Ga110": 1.961}, "bond_angles_degrees": [103.0, 107.1, 112.9], "iao_charge": -0.86, "iao_charge_in_the_clean_stack": -0.85}, {"atom": "Ga143", "bonds_angstrom": {"O158": 1.897, "N129": 2.014, "Ga140": 2.661}, "bond_angles_degrees": [97.9, 100.8, 118.6], "iao_charge": 0.54, "iao_charge_in_the_clean_stack": 0.95}], "new_bonds_angstrom": {"Ga107–O276": 1.84, "Ga137–O276": 1.85, "Ga140–Ga143": 2.66, "Ga140–O276": 1.95}, "broken_bonds_angstrom": {"N125–Ga143": 2.53}, "largest_move_of_a_host_atom_angstrom": {"within 5 Å": 0.77, "beyond": 0.24}, "localised_orbitals": [{"eV": 2.26, "spin": "both", "filling": 1.0, "share_on_the_near_atoms": 0.68, "largest_shares": {"Ga143": 0.33, "Ga140": 0.12, "O276": 0.11, "N129": 0.08}}], "included_correction_for_periodic_images_eV": 0.13}], "charges_tried_and_not_held_with_the_passivant": {"r²SCAN": {"0": "an electron lay in the stack's own empty states, wholly or in part"}}, "run_times": ["r²SCAN relaxation in our DFT code, 65 runs (274 to 275 atoms): 99 to 2,020 s each on 16 vCPUs (AMD EPYC, AMD EPYC 9755, AMD EPYC 9R45, Intel Xeon, Intel Xeon 6975P-C).", "search of the defect's forms with the learned potential PET-MAD, 4 runs (274 to 275 atoms): 162 to 513 s each on 16 vCPUs (AMD EPYC, Intel Xeon).", "r²SCAN single point with a search for lower states in our DFT code, 11 runs (274 to 275 atoms): 134 to 938 s each on 16 vCPUs (AMD EPYC, Intel Xeon).", "r²SCAN rough single points on the proposed forms in our DFT code, 12 runs (274 to 275 atoms): 69 to 255 s each on 16 vCPUs (AMD EPYC, AMD EPYC 9755, Intel Xeon).", "relaxations with a learned potential, and not DFT, 14 runs (274 to 275 atoms): 9 to 18 s each on one shared H100.", "HSE06 relaxation in our DFT code, 4 runs (275 atoms): 426 to 679 s each on 16 vCPUs (AMD EPYC, Intel Xeon).", "HSE06 single point with a search for lower states in our DFT code (275 atoms): 43 s on one H200.", "HSE06 relaxation in our DFT code, 9 runs (274 atoms): 19 to 41 s each on one H100.", "HSE06 single point with a search for lower states in our DFT code, 10 runs (274 to 275 atoms): 679 to 2,509 s each on 32 vCPUs (AMD EPYC, Intel Xeon).", "HSE06 relaxation in our DFT code, 3 runs (275 atoms): 586 to 1,234 s each on 32 vCPUs (AMD EPYC).", "r²SCAN single point with a search for lower states in our DFT code (274 atoms): 13 s on one H100.", "HISS single point with a search for lower states in our DFT code, 7 runs (274 atoms): 843 to 1,875 s each on 32 vCPUs (AMD EPYC, AMD EPYC 9755, Intel Xeon).", "HISS single point with a search for lower states in our DFT code, 4 runs (275 atoms): 54 to 96 s each on one H100.", "TASK single point with a search for lower states in our DFT code, 11 runs (274 to 275 atoms): 131 to 837 s each on 16 vCPUs (AMD EPYC, Intel Xeon)."]}